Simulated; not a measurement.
{"formula": "Ca2Ni3Rh", "space_group": "R-3m", "property": "relaxed structure and formation energy", "method": {"name": "r²SCAN", "program": "dft", "known_error": "On magnetic metals in our tests, it missed measured formation enthalpies by 0.08 eV per atom and volumes by 2% on average. Its competing phases and elements may have used any of our builds. Put on one zero, their energies agreed within 0.13 meV per atom in nine of ten, but about one magnetic run in fifty ended in another state."}, "notes": ["A learned potential took the relaxation's first steps, and DFT finished it. No distortion of lower symmetry was looked for, except any that an order of spins or orbitals brings, so the crystal may be unstable against one.", "The hull is built from a list of measured and predicted phases of these elements, in the same method. Most of those were relaxed by a learned potential and then loosely by DFT, which in a few left the potential's cell as it was.", "In our tests the cohesive energies of 22 transition metals missed by 0.4 eV per atom on average, and a compound carries its elements' errors in proportion.", "The states at the Fermi level are averaged over about 0.1 eV.", "The formation energy is relative to fcc Ca, ferromagnetic fcc Ni and fcc Rh.", "Our list of phases has no other structure of this formula, so none was compared."], "caution": "Some of these results are doubtful; see the notes after them.", "values": {"formation_energy_eV_per_atom": -0.242, "energy_above_hull_meV_per_atom": 0, "cohesive_energy_eV_per_atom": 4.17, "band_gap_eV": 0.0, "states_at_fermi_level_per_eV_per_atom": 0.53, "unenhanced_sommerfeld_coefficient_mJ_per_K2_per_mol_of_atoms": 1.24, "density_g_per_cm3": 6.36, "volume_Å3_per_atom": 15.62, "magnetic_order": "ferromagnetic", "kind_of_order_is_decided_in_this_method": false, "net_moment_μB_per_formula_unit": 0.37, "dimensions_of_bonding": 3, "is_polar": false, "nearest_neighbours_Å": {"Ni–Ni": 2.52, "Ni–Rh": 2.58, "Ca–Rh": 2.96}, "neighbours": {"Ca": "3 Rh at 2.96 Å, 9 Ni (6 at 2.98 and 3 at 3.04 Å) and 4 Ca (3 at 3.11 and 1 at 3.17 Å)", "Ni": "4 Ni at 2.52 Å, 2 Rh at 2.58 Å and 6 Ca (4 at 2.98 and 2 at 3.04 Å) [icosahedron]", "Rh": "6 Ni at 2.58 Å and 6 Ca at 2.96 Å [icosahedron]"}, "lowest_mixture_of_other_formulas": [{"formula": "Ca5Ni13", "space_group": "R-3m", "share_of_atoms": 0.49, "formation_energy_eV_per_atom": -0.118, "structure_is_from": "our own calculations"}, {"formula": "CaNiRh", "space_group": "P4_122", "share_of_atoms": 0.439, "formation_energy_eV_per_atom": -0.345, "structure_is_from": "our own calculations"}, {"formula": "Ca5Rh2", "space_group": "C2/c", "share_of_atoms": 0.071, "formation_energy_eV_per_atom": -0.333, "structure_is_from": "Alexandria"}], "energy_above_that_mixture_meV_per_atom": -9}, "structure": {"cell": {"a": 5.046, "c": 12.751}, "sites": [["Ca", "6c", 0, 0, 0.3755], ["Ni", "9d", 0.5, 0, 0.5], ["Rh", "3a", 0, 0, 0]], "relaxed_in": "r²SCAN", "before_relaxation": {"source": "a calculated one from the Alexandria database", "space_group": "R-3m", "cell": {"a": 5.104, "c": 12.886}, "sites": [["Ca", "6c", 0, 0, 0.3756], ["Ni", "9d", 0.5, 0, 0.5], ["Rh", "3a", 0, 0, 0]]}}, "notes_on_the_results": {"notes": ["Its moments are too faint for the states to be ranked, so the kind of order isn't decided.", "The relaxed crystal is itself among the listed phases, one from Alexandria.", "DFT often gives a metal weak moments that the real one lacks, so this one's may not be real."]}, "run_times": {"relaxation_and_ground_state": ["The learned potential PET-OMat, first guess at the structure, which DFT may not use (6 atoms): 8 s on 4 vCPUs (Intel Xeon).", "r²SCAN single point, 11 runs: from 6 s (6 atoms, 7×7×7 k-mesh, light settings) to 34 s (12 atoms, 196 k-points, spin-polarised, light settings) on 4 vCPUs (AMD EPYC), summing to 3.0 min.", "r²SCAN single point, 3 runs (12 atoms, spin-polarised, light settings): from 25 s (196 k-points) to 40 s (256 k-points) on 16 vCPUs (AMD EPYC), summing to 91 s.", "r²SCAN relaxation (6 atoms, 432 k-points, spin-polarised, 4 steps): 10 s on 16 vCPUs (AMD EPYC).", "r²SCAN single point with band energies (6 atoms, 1,024 k-points, bands at 247 k-points, spin-polarised): 16 s on 16 vCPUs (AMD EPYC).", "Together these used 44 vCPU-minutes."]}}